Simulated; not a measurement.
{"formula": "GaAl7N8", "space_group": "Cm", "property": "large polarons", "method": {"name": "r²SCAN, by Fröhlich's model and Feynman's solution of it, from the band masses, the Born charges and the vibrations at Γ", "program": "dft", "known_error": "In our tests on six simple semiconductors and halides, the electrons' coupling lay within 20% of the value that follows from measurements in five (listed by Devreese, arXiv:cond-mat/0004497) and was half of it in CuCl (whose measured phonon we took from memory), and holes, edges of d or f bands and compounds of Pb, Bi or Po weren't tested."}, "notes": ["Masses are in electron masses, at the polar phonons' energy from each band edge, and α is the Fröhlich coupling. The model leaves out short-range forces, which can trap a carrier whatever its α.", "The remaining notes are on the crystal's structure and ground state.", "The gap in r²SCAN is typically 20 to 30% too narrow, by our tests."], "structure": {"cell": {"a": 10.018, "b": 6.231, "c": 7.364, "beta": 132.88}, "sites": [["Ga", "2a", 0, 0, 0], ["Al", "2a", 0.0854, 0, 0.6667], ["Al", "2a", 0.5012, 0, 0.0005], ["Al", "2a", 0.5827, 0, 0.666], ["Al", "4b", 0.2511, 0.2502, 0.5007], ["Al", "4b", 0.3348, 0.2494, 0.1681], ["N", "2a", 0.3109, 0, 0.0007], ["N", "2a", 0.3929, 0, 0.6667], ["N", "2a", 0.8053, 0, 1], ["N", "2a", 0.8928, 0, 0.6602], ["N", "4b", 0.0613, 0.2506, 0.5007], ["N", "4b", 0.1471, 0.2547, 0.1709]], "relaxed_in": "r²SCAN", "starting_structure": "an ordered model of a disordered alloy, made by putting other elements into a structure from the Materials Project or the Crystallography Open Database and relaxing it with the learned potential PET-OMat"}, "values": {"electron_frohlich_coupling": 0.685, "electron_polaron_binding_meV": 76, "electron_polaron_mass_m_e": 0.36, "hole_frohlich_coupling": 1.49, "hole_polaron_binding_meV": 167, "hole_polaron_mass_m_e": 2.0, "mean_longitudinal_polar_phonon_meV": 110}, "ground_state": {"method": "r²SCAN", "program": "dft", "energy_above_hull_meV_per_atom": 3, "magnetic_order": "none"}, "notes_on_the_results": {"notes": ["ε∞ is 4.34 and ε₀ is 8.37, and 1/ε∞ − 1/ε₀, as a mean over directions, is 0.111. The longitudinal polar modes that screen most lie at about 111 meV.", "Electrons: the conductivity mass is 0.32, and α uses ⟨√m⟩² = 0.31. Summed over the polar modes, α is 0.68, and with a mean phonon of 110 meV the length √(ħ/2mω) is 10.6 Å. The polaron is bound by 75.8 meV, and its mass is 0.36.", "Holes: the conductivity mass is 1.3, and α uses ⟨√m⟩² = 1.5. Summed over the polar modes, α is 1.49, and with a mean phonon of 110 meV the length √(ħ/2mω) is 4.8 Å. That is only a few atomic spacings, so the model's values are rough. The polaron is bound by 167 meV, and its mass is 2.0. With the band's anisotropy, the coupling adds to the polaron's mass, to first order, as α = 2.14 would in a round band. By direction and band, the masses run from about 0.27 to 3.4 or more, so one mass stands for them only roughly. The band is no ellipsoid, and by a rough estimate its warping could change the polaron's mass by a tenth to a fifth.", "Each band within 0.12 eV of an edge is calculated out to 0.4 Å⁻¹ from it, and interpolated smoothly between the calculated directions. The conductivity mass is from the carriers' mean squared speed in those bands, by Boltzmann's weights. Their kT is set to two fifths of the phonons' energy, so that a parabolic band's current would be carried at that energy.", "For the coupling and the range of masses, a band is taken as a parabola in each direction, which understates α and the polaron's mass where it flattens further out. Where it doesn't reach the phonons' energy, the parabola is fitted where it comes nearest to that, and is rough. In the coupling, a split-off band counts by its Boltzmann factor at 300 K, or is left out if it's over 0.04 eV away and flat in some direction. A polaron's mass is the conductivity mass times the factor that Feynman's whole solution gives for the ellipsoid that best fits its band."]}, "run_times": {"this_property": ["r²SCAN DFPT Γ-point phonons, permittivity and Born charges with their ground state (16 atoms, 63 k-points, 63-point k-mesh for the density and further k-points of its own for the field's response): 81 s on 4 vCPUs (Intel Xeon 6975P-C).", "r²SCAN single point with band energies (16 atoms, 63 k-points, bands at 105 k-points): 7 s on 16 vCPUs (AMD EPYC).", "Together these used 7.3 vCPU-minutes."]}}